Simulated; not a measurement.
{"material": "amorphous SiO₂/largely crystalline HfO₂ with an oxide layer of 75% Ce and 25% Ac", "family": "dipole layers between amorphous silica and largely crystalline hafnia", "design": {"dopant": "Ac", "codopant": "Ce", "share": 75}, "added_cations_1e14_per_cm2": {"Ac": 1.81, "Ce": 5.44}, "method": "Learned potentials made this structure. NEP89 quenched the two films, and PET-MAD relaxed them, and then, with every mass set to 25 u, melted the middle of the stack at 5000 K, held it at 3200 K for 4.5 ps, cooled it to 1400 K in 9 ps and then to 100 K, and relaxed it. r²SCAN at 500 eV (PAW, Γ point, dipole correction) then relaxed it for up to 12 steps, towards 0.12 eV/Å. Atoms tagged 0 stayed where the potentials put them, and those tagged 2 moved as one body. The undoped stacks' and crystalline oxides' values were calculated beforehand in the DFT code, with the same PAW files. A threshold shift is the vacuum step of a blank, which is the same stack with a layer of HfO₂, less this stack's.", "check_against_measurements": "This method missed its check: for six elements, differences between mean shifts were 0.32 V off, where 0.25 was allowed and predicting no change gives 0.44. That supports a large change's direction, and not its size. The other quantities are unchecked. No measured shift was compared for Ac. No measured shift was compared for Ce.", "limits": "There is no silicon channel, gate metal or fixed charge, and the layer was put at the interface by hand. The potentials have no explicit long-range electrostatics. PET-MAD's energies favour large dipoles more than r²SCAN's do, so it probably exaggerates differences between layers. The slab's free faces can set its gap. The melt's height is fixed by an assumed volume for each oxide, which the added thickness mostly repeats.", "note": "This is one small glass. Its step scatters from glass to glass by 0.6 to 1.2 V, depending on the layer, so only the mean of many is a prediction. A state's shares are as the DFT code divides it among the atoms, and another division would give other shares.", "zero_of_the_shifts": "The blank only adds HfO₂ to HfO₂, which should shift nothing, yet its vacuum step lies 0.26 ± 0.05 V from that of the stack with no layer, for an unknown cause. So the zero of these shifts is unsure by about that much, and those from the blank were mostly more negative than the measured ones.", "threshold_shift_of_all_cells_V": {"mean": -0.595, "standard_error": 0.069, "cells": 121, "mean_from_the_stack_with_no_layer": -0.328}, "r2SCAN": {"vacuum_step_hafnia_less_silica_eV": -0.123, "slab_gap_eV": 0.875, "highest_filled_state_shares": {"Si": 0.0, "O": 0.94, "Hf": 0.06, "Ce": 0.0, "Ac": 0.0}, "lowest_empty_state_shares": {"Si": 0.0, "O": 0.05, "Hf": 0.0, "Ce": 0.95, "Ac": 0.0}, "threshold_shift_V": -1.037, "largest_force_left_eV_per_angstrom": 0.105, "dopants": {"Ac": {"effective_coordination_number": 7.34, "oxygen_bond_angstrom": 2.661, "share_of_its_oxygens_on_Si": 0.65, "share_of_its_oxygens_on_Hf": 0.47}, "Ce": {"effective_coordination_number": 5.04, "oxygen_bond_angstrom": 2.257, "share_of_its_oxygens_on_Si": 0.39, "share_of_its_oxygens_on_Hf": 0.61}}, "Si_O_Si_bridges": 41, "oxygens_on_one_Si": 15, "O_O_bonds": 0}, "structure_from_the_learned_potentials": {"cell_angstrom": [10.5, 10.5, 30.0], "elements": "Si Si O O Si O Si O Si Si O O O O O O Si O O Si O O Si O O O O O Si O O O O Si O O Si Si O O Si O Si Si O O Si Si O O O O O O Si O O O O O O O Si O O Si O Si Si O O Si O O O O O O Hf O Hf O O O Hf O O O O O O O Hf O O Hf O O O Hf O Hf Hf Hf Hf O Hf O Hf Hf O Hf O O O O O Hf O O Hf Hf O O Hf Hf O O O O O O O O O Hf Hf O O O Hf O Hf Hf Ce Ac O O O Ce O Ce Ac O O O Ce Ce O O O O Ce O O O O", "tags": "01010000111000011101111001001111111001100001110001010110001110011110111022211112211121111122122211112122122121122121211221212111121112221121111211111111111111111111111", "positions_angstrom": [[4.026, 0.804, 6.304], [8.602, 2.477, 12.177], [7.85, 9.579, 5.458], [6.305, 7.242, 10.37], [6.425, 9.243, 6.216], [7.815, 1.216, 8.672], [9.622, 6.257, 6.134], [5.628, 2.714, 8.952], [4.931, 9.5, 13.257], [2.87, 2.55, 11.043], [1.582, 6.525, 8.998], [0.784, 2.546, 5.613], [5.471, 4.987, 5.665], [0.204, 5.222, 5.433], [9.85, 6.064, 7.752], [5.738, 9.073, 11.916], [6.815, 1.899, 9.743], [2.126, 9.338, 9.063], [6.724, 6.075, 7.726], [5.64, 6.582, 9.04], [9.843, 1.62, 12.718], [3.235, 3.798, 10.067], [9.433, 5.155, 11.259], [9.876, 7.841, 5.787], [8.093, 5.905, 5.624], [5.606, 0.437, 13.714], [2.8, 4.302, 5.553], [1.184, 4.244, 7.626], [6.8, 6.197, 11.608], [6.144, 0.708, 10.6], [4.158, 7.355, 8.804], [2.247, 1.429, 9.976], [6.701, 0.678, 17.842], [4.6, 3.938, 9.219], [5.406, 5.162, 9.785], [3.598, 0.368, 7.838], [8.024, 10.09, 8.582], [2.613, 7.792, 9.39], [4.579, 0.357, 16.249], [4.524, 2.376, 6.148], [1.084, 0.961, 5.917], [5.212, 10.276, 5.832], [9.383, 9.387, 6.028], [6.929, 9.949, 11.265], [9.686, 8.948, 15.995], [4.203, 2.262, 11.886], [1.238, 4.073, 6.014], [2.177, 0.593, 8.627], [4.113, 4.438, 7.805], [0.991, 4.718, 14.453], [6.049, 7.687, 5.817], [2.63, 7.726, 11.052], [2.629, 0.649, 5.436], [8.0, 9.479, 10.102], [9.284, 1.884, 18.612], [6.734, 9.429, 7.818], [9.28, 9.691, 7.633], [1.032, 0.646, 7.504], [6.937, 5.681, 17.757], [1.698, 2.986, 12.053], [10.26, 6.301, 12.032], [10.432, 10.447, 5.335], [4.257, 4.004, 6.248], [7.909, 10.336, 12.525], [7.425, 7.0, 12.868], [2.191, 8.539, 12.43], [7.889, 2.633, 10.72], [0.467, 5.274, 8.646], [7.254, 0.47, 14.002], [0.86, 9.465, 12.474], [5.888, 4.997, 12.292], [6.55, 6.152, 6.131], [5.572, 9.887, 23.853], [8.037, 8.468, 22.51], [3.022, 10.011, 23.966], [4.877, 7.142, 19.384], [4.924, 8.382, 14.423], [0.395, 1.296, 22.023], [4.103, 8.986, 16.21], [0.045, 10.038, 24.009], [9.873, 1.464, 23.656], [9.215, 4.004, 12.416], [0.366, 8.288, 22.024], [9.139, 3.259, 17.641], [9.64, 4.802, 23.523], [2.206, 9.508, 15.567], [6.123, 8.478, 17.13], [2.424, 3.186, 20.219], [6.058, 3.662, 19.701], [0.399, 4.884, 21.903], [3.133, 6.668, 23.894], [8.062, 4.616, 22.339], [9.739, 7.116, 17.299], [0.637, 3.127, 23.803], [8.506, 6.494, 23.984], [6.793, 10.072, 22.283], [3.02, 5.033, 18.187], [4.256, 2.161, 18.525], [5.39, 5.235, 21.847], [6.028, 1.416, 19.455], [5.601, 1.412, 22.047], [2.672, 1.221, 19.593], [4.276, 8.35, 23.404], [1.966, 3.123, 22.277], [3.483, 1.95, 16.553], [2.789, 8.377, 21.99], [1.678, 10.074, 22.36], [0.324, 1.086, 15.317], [4.328, 1.164, 23.657], [7.768, 4.72, 19.193], [9.608, 5.619, 18.784], [9.699, 8.143, 23.561], [0.446, 6.554, 23.865], [5.304, 8.444, 21.658], [2.867, 4.915, 22.049], [0.981, 5.917, 16.936], [5.854, 1.854, 24.665], [6.723, 8.053, 19.205], [0.776, 8.311, 17.899], [8.724, 3.074, 24.365], [7.002, 6.442, 22.466], [2.388, 7.056, 18.025], [8.112, 0.984, 22.935], [3.513, 4.949, 13.807], [4.396, 5.051, 23.558], [0.736, 10.11, 16.734], [3.552, 6.785, 16.308], [6.875, 9.872, 20.213], [2.993, 1.883, 14.513], [3.553, 3.128, 23.728], [1.959, 9.974, 20.324], [7.388, 6.459, 20.35], [4.394, 0.127, 19.961], [5.625, 6.88, 23.841], [2.806, 1.259, 22.136], [1.76, 6.578, 22.296], [2.673, 4.944, 15.768], [8.075, 2.2, 19.653], [6.085, 4.407, 24.345], [2.076, 0.85, 17.73], [7.797, 9.931, 16.727], [9.412, 0.511, 17.747], [3.711, 8.71, 20.169], [6.914, 2.921, 23.425], [4.245, 4.884, 19.918], [9.362, 8.181, 13.6], [10.408, 4.638, 10.02], [8.413, 8.354, 18.196], [8.739, 6.477, 15.628], [6.535, 6.381, 15.608], [1.934, 7.326, 13.466], [1.433, 1.001, 13.537], [9.224, 3.304, 15.172], [4.303, 3.706, 15.908], [6.843, 4.502, 14.958], [7.38, 2.214, 13.258], [0.854, 4.13, 18.565], [5.142, 3.428, 13.584], [3.37, 8.814, 18.137], [2.368, 6.825, 20.074], [1.738, 3.334, 16.75], [7.426, 9.415, 14.755], [1.751, 5.303, 12.627], [3.353, 9.671, 12.801], [7.912, 1.143, 15.369], [0.252, 2.155, 19.284], [8.012, 5.54, 10.697]]}, "structure_after_r2SCAN": {"cell_angstrom": [10.5, 10.5, 30.0], "elements": "Si Si O O Si O Si O Si Si O O O O O O Si O O Si O O Si O O O O O Si O O O O Si O O Si Si O O Si O Si Si O O Si Si O O O O O O Si O O O O O O O Si O O Si O Si Si O O Si O O O O O O Hf O Hf O O O Hf O O O O O O O Hf O O Hf O O O Hf O Hf Hf Hf Hf O Hf O Hf Hf O Hf O O O O O Hf O O Hf Hf O O Hf Hf O O O O O O O O O Hf Hf O O O Hf O Hf Hf Ce Ac O O O Ce O Ce Ac O O O Ce Ce O O O O Ce O O O O", "tags": "01010000111000011101111001001111111001100001110001010110001110011110111022211112211121111122122211112122122121122121211221212111121112221121111211111111111111111111111", "positions_angstrom": [[4.026, 0.804, 6.304], [8.595, 2.56, 12.156], [7.85, 9.579, 5.458], [6.293, 7.271, 10.343], [6.425, 9.243, 6.216], [7.815, 1.216, 8.672], [9.622, 6.257, 6.134], [5.628, 2.714, 8.952], [4.947, 9.577, 13.168], [2.857, 2.602, 11.0], [1.585, 6.517, 9.016], [0.784, 2.546, 5.613], [5.471, 4.987, 5.665], [0.204, 5.222, 5.433], [9.85, 6.064, 7.752], [5.778, 9.104, 11.866], [6.835, 1.932, 9.731], [2.129, 9.342, 9.054], [6.724, 6.075, 7.726], [5.642, 6.583, 9.022], [9.845, 1.725, 12.714], [3.225, 3.837, 10.026], [9.44, 5.205, 11.242], [9.876, 7.841, 5.787], [8.093, 5.905, 5.624], [5.619, 0.507, 13.627], [2.8, 4.302, 5.553], [1.184, 4.244, 7.626], [6.789, 6.252, 11.59], [6.156, 0.747, 10.583], [4.159, 7.346, 8.769], [2.237, 1.451, 9.964], [6.741, 0.865, 17.648], [4.613, 3.946, 9.212], [5.421, 5.166, 9.777], [3.598, 0.368, 7.838], [8.024, 10.09, 8.582], [2.624, 7.795, 9.361], [4.584, 0.515, 16.143], [4.524, 2.376, 6.148], [1.084, 0.961, 5.917], [5.212, 10.276, 5.832], [9.383, 9.387, 6.028], [6.953, 9.994, 11.225], [9.762, 9.123, 15.827], [4.179, 2.317, 11.855], [1.238, 4.073, 6.014], [2.177, 0.593, 8.627], [4.113, 4.438, 7.805], [1.028, 4.805, 14.35], [6.049, 7.687, 5.817], [2.667, 7.749, 11.025], [2.629, 0.649, 5.436], [8.014, 9.473, 10.087], [9.262, 1.936, 18.653], [6.734, 9.429, 7.818], [9.28, 9.691, 7.633], [1.032, 0.646, 7.504], [7.024, 6.055, 17.553], [1.689, 3.068, 11.996], [10.292, 6.367, 11.953], [10.432, 10.447, 5.335], [4.257, 4.004, 6.248], [7.945, 10.423, 12.451], [7.403, 7.061, 12.869], [2.207, 8.647, 12.34], [7.912, 2.696, 10.679], [0.467, 5.274, 8.646], [7.269, 0.545, 13.911], [0.91, 9.613, 12.304], [5.855, 5.093, 12.279], [6.55, 6.152, 6.131], [5.621, 9.955, 23.677], [8.087, 8.536, 22.334], [3.072, 10.079, 23.79], [4.858, 7.18, 19.195], [4.929, 8.453, 14.324], [0.462, 1.371, 21.85], [4.134, 9.131, 16.119], [0.095, 10.106, 23.833], [9.923, 1.532, 23.48], [9.187, 4.088, 12.415], [0.417, 8.352, 21.851], [8.98, 3.388, 17.789], [9.69, 4.869, 23.347], [2.236, 9.751, 15.413], [6.12, 8.67, 16.961], [2.456, 3.31, 20.055], [6.227, 3.772, 19.393], [0.444, 4.94, 21.702], [3.183, 6.736, 23.718], [8.111, 4.684, 22.163], [9.798, 7.303, 17.113], [0.687, 3.195, 23.626], [8.556, 6.562, 23.808], [6.843, 10.14, 22.107], [3.046, 5.135, 18.023], [4.273, 2.322, 18.447], [5.453, 5.252, 21.651], [6.108, 1.471, 19.319], [5.651, 1.48, 21.871], [2.724, 1.322, 19.514], [4.326, 8.418, 23.228], [2.016, 3.191, 22.101], [3.481, 2.071, 16.508], [2.839, 8.445, 21.814], [1.728, 10.142, 22.184], [0.389, 1.29, 15.234], [4.378, 1.232, 23.481], [7.812, 4.971, 18.905], [9.684, 5.814, 18.614], [9.748, 8.211, 23.385], [0.496, 6.622, 23.689], [5.344, 8.496, 21.499], [2.917, 4.983, 21.873], [1.005, 6.06, 16.817], [5.904, 1.922, 24.488], [6.74, 8.084, 18.953], [0.826, 8.474, 17.75], [8.774, 3.142, 24.189], [7.052, 6.51, 22.29], [2.416, 7.177, 17.917], [8.162, 1.052, 22.759], [3.548, 5.093, 13.758], [4.446, 5.119, 23.382], [0.774, 10.272, 16.644], [3.514, 6.934, 16.173], [6.831, 9.86, 19.999], [3.064, 2.074, 14.431], [3.602, 3.196, 23.551], [2.019, 10.042, 20.158], [7.425, 6.574, 20.179], [4.435, 0.222, 19.804], [5.675, 6.948, 23.664], [2.856, 1.327, 21.959], [1.81, 6.646, 22.119], [2.664, 5.071, 15.695], [8.112, 1.884, 19.764], [6.134, 4.475, 24.168], [2.093, 0.992, 17.662], [7.834, 10.06, 16.616], [9.468, 0.682, 17.617], [3.791, 8.819, 20.032], [6.964, 2.989, 23.249], [4.321, 4.914, 19.718], [9.478, 8.331, 13.463], [10.385, 4.635, 10.005], [8.453, 8.511, 18.005], [8.817, 6.672, 15.414], [6.65, 6.609, 15.227], [1.869, 7.474, 13.404], [1.5, 1.123, 13.465], [9.326, 3.304, 15.169], [4.315, 3.821, 15.84], [6.837, 4.642, 14.86], [7.344, 2.284, 13.188], [0.851, 4.267, 18.532], [5.115, 3.486, 13.604], [3.399, 8.938, 18.003], [2.362, 6.873, 19.925], [1.667, 3.467, 16.68], [7.435, 9.488, 14.659], [1.815, 5.428, 12.539], [3.384, 9.761, 12.692], [7.961, 1.226, 15.249], [0.252, 2.294, 19.23], [8.017, 5.61, 10.697]]}, "run_times": ["melt and quench of 2 cells with the learned potential PET-MAD, 64 runs (167 atoms): 2,176 to 5,663 s each on 4 vCPUs (AMD EPYC, Intel Xeon).", "r²SCAN relaxation, 126 runs (167 atoms): 623 to 8,731 s each on 16 vCPUs (AMD EPYC, Intel Xeon).", "HSE06 single point, 4 runs (167 atoms): 1,169 to 1,828 s each on 16 vCPUs (AMD EPYC, Intel Xeon).", "r²SCAN relaxation, with no result as it passed its time limit: 21,604 s on 16 vCPUs (Intel Xeon)."]}